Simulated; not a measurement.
{"formula": "YI4", "space_group": "C2/m", "property": "electric field gradients and quadrupole couplings", "method": {"name": "r²SCAN+rVV10", "program": "dft", "known_error": "In our tests on 74 crystals, 83 quadrupole couplings of various elements lay typically 10% from the measured ones, and within 25% four times in five, though small ones can be far off."}, "notes": ["The gradients are for atoms at rest. Vzz is the tensor's principal value of largest size. A coupling is the size of eQVzz/h, for the isotope's tabulated quadrupole moment Q (Stone, IAEA, INDC(NDS)-0833, 2021). A site's number counts its element's sites in the structure's order.", "Spin–orbit coupling is left out, which can move the gradients at and beside I. In our tests it moved some heavy elements' by next to nothing, and Bi's in Bi₂Se₃ by over half.", "The remaining notes are on the crystal's structure and ground state.", "The gap of a halide in r²SCAN+rVV10 is typically 25 to 35% too narrow, by our tests.", "With spin–orbit coupling a gap in r²SCAN+rVV10 is usually too narrow, so it needn't be nearer the real one than the gap without."], "caution": "Some of these results are doubtful; see the notes after them.", "values": {"sites": {"Y": {"Vzz_1e21_V_per_m2": 0.36, "asymmetry": 0.91}, "I1": {"Vzz_1e21_V_per_m2": -15.0, "asymmetry": 0.05, "Vzz_axis": "at 87° to its shortest bond (to Y)", "isotope": "127I", "quadrupole_coupling_size_MHz": 249, "highest_NQR_line_MHz": 74.7}, "I2": {"Vzz_1e21_V_per_m2": 144, "asymmetry": 0.01, "Vzz_axis": "towards a neighbouring I", "isotope": "127I", "quadrupole_coupling_size_MHz": 2401, "highest_NQR_line_MHz": 720}, "I3": {"Vzz_1e21_V_per_m2": -16.4, "asymmetry": 0.07, "Vzz_axis": "at 89° to its shortest bond (to Y)", "isotope": "127I", "quadrupole_coupling_size_MHz": 273, "highest_NQR_line_MHz": 81.8}}}, "structure": {"cell": {"a": 7.456, "b": 13.036, "c": 10.567, "beta": 104.24}, "sites": [["Y", "4g", 0, 0.1669, 0], ["I", "4i", 0.108, 0, 0.8325], ["I", "4i", 0.3154, 0, 0.4788], ["I", "8j", 0.1115, 0.3265, 0.8269]], "relaxed_in": "r²SCAN+rVV10", "starting_structure": "a calculated one from the Open Quantum Materials Database"}, "ground_state": {"method": "r²SCAN+rVV10", "program": "dft", "energy_above_hull_meV_per_atom": 71, "magnetic_order": "none"}, "notes_on_the_results": {"notes": ["By Löwdin's projections, I1's p orbital along the axis of Vzz holds 1.84 electrons, and the two across it 1.74 each on average; I2's p orbital along the axis of Vzz holds 1.05 electrons, and the two across it 1.98 each on average; I3's p orbital along the axis of Vzz holds 1.85 electrons, and the two across it 1.73 each on average. These counts move charge from anions to cations, so they compare only between sites with like neighbours, and to about 0.03 electron. In our tests such counts followed large changes of a gradient, but not always those of about 10%.", "Where the asymmetry is near 1, Vzz's sign and axis say little.", "The remaining notes are on the crystal's structure and ground state.", "The crystal's relaxation moved far from the starting structure."]}, "run_times": {"this_property": ["r²SCAN+rVV10 single point with electric field gradients (10 atoms, 81 k-points): 15 s on 16 vCPUs (AMD EPYC).", "r²SCAN+rVV10 single point (10 atoms, 81 k-points): 16 s on 16 vCPUs (Intel Xeon).", "Together these used 8.3 vCPU-minutes."]}}